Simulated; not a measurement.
{"formula": "Ca3PbTi4O12", "space_group": "Pm", "property": "band gap", "method": {"name": "HSE06, without phonons or spin–orbit coupling, but for the values that name the coupling", "program": "dft", "known_error": "In our tests on 25 oxides of early transition metals to which it gave 2 to 4 eV, HSE06 missed the measured gap, mostly an edge of absorption, by 0.4 eV on average, and was usually too wide."}, "notes": ["The change that spin–orbit coupling makes to the gap is from HSE06 made self-consistent with it.", "Coordinates of k are in the reciprocal axes of the conventional cell."], "structure": {"cell": {"a": 5.446, "b": 7.686, "c": 5.499, "beta": 89.84}, "sites": [["Ca", "1a", 0, 0, 0], ["Ca", "1a", 0.4867, 0, 0.5082], ["Ca", "1b", 0.4921, 0.5, 0.5725], ["Pb", "1b", 0.9905, 0.5, 0.0458], ["Ti", "2c", 0.4939, 0.2442, 0.035], ["Ti", "2c", 0.9861, 0.2471, 0.5302], ["O", "1a", 0.5696, 0, 0.0803], ["O", "1a", 0.9266, 0, 0.5619], ["O", "1b", 0.0611, 0.5, 0.563], ["O", "1b", 0.452, 0.5, 0.0286], ["O", "2c", 0.2095, 0.2093, 0.2703], ["O", "2c", 0.2826, 0.2084, 0.7721], ["O", "2c", 0.7024, 0.2831, 0.3492], ["O", "2c", 0.7785, 0.2672, 0.8368]], "relaxed_in": "r²SCAN", "starting_structure": "a calculated one from the Materials Project"}, "values": {"band_gap_eV": 3.02, "gap_type": "indirect", "valence_top_at": "zone-boundary point k = (0.5, 0, 0.5)", "conduction_bottom_at": "Γ", "least_direct_gap_eV": 3.06, "least_direct_gap_at": "zone-boundary point k = (0.5, 0, 0.5)", "band_gap_with_spin_orbit_eV": 2.99, "least_direct_gap_with_spin_orbit_eV": 3.03}, "ground_state": {"method": "r²SCAN", "program": "dft", "energy_above_hull_meV_per_atom": 19, "band_gap_eV": 2.18, "band_gap_with_spin_orbit_eV": 2.15, "magnetic_order": "none"}, "run_times": {"this_property": ["HSE06 single point with band energies, 2 runs (20 atoms): 16 s (3×3×3 k-mesh, bands at 1 k-point) and 38 s (45 k-points, bands at 8 k-points) on 16 vCPUs (AMD EPYC).", "HSE06+SOC single point with band energies (20 atoms, 3×3×3 k-mesh, bands at 1 k-point): 47 s on 32 vCPUs (AMD EPYC).", "Together these used 39 vCPU-minutes."]}}